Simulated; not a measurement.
{"material": "amorphous SiO₂/largely crystalline HfO₂ with an oxide layer of 50% Ga and 50% Ta", "family": "dipole layers between amorphous silica and largely crystalline hafnia", "design": {"dopant": "Ta", "codopant": "Ga", "share": 50}, "added_cations_1e14_per_cm2": {"Ga": 3.63, "Ta": 3.63}, "method": "Learned potentials made this structure. NEP89 quenched the two films, and PET-MAD relaxed them, and then, with every mass set to 25 u, melted the middle of the stack at 5000 K, held it at 3200 K for 4.5 ps, cooled it to 1400 K in 9 ps and then to 100 K, and relaxed it. r²SCAN at 500 eV (PAW, Γ point, dipole correction) then relaxed it for up to 12 steps, towards 0.12 eV/Å. Atoms tagged 0 stayed where the potentials put them, and those tagged 2 moved as one body. The undoped stacks' and crystalline oxides' values were calculated beforehand in the DFT code, with the same PAW files. A threshold shift is the vacuum step of a blank, which is the same stack with a layer of HfO₂, less this stack's.", "check_against_measurements": "This method missed its check: for six elements, differences between mean shifts were 0.32 V off, where 0.25 was allowed and predicting no change gives 0.44. That supports a large change's direction, and not its size. The other quantities are unchecked. No measured shift was compared for Ga.", "limits": "There is no silicon channel, gate metal or fixed charge, and the layer was put at the interface by hand. The potentials have no explicit long-range electrostatics. PET-MAD's energies favour large dipoles more than r²SCAN's do, so it probably exaggerates differences between layers. The slab's free faces can set its gap. The melt's height is fixed by an assumed volume for each oxide, which the added thickness mostly repeats.", "note": "This is one small glass. Its step scatters from glass to glass by 0.6 to 1.2 V, depending on the layer, so only the mean of many is a prediction. A state's shares are as the DFT code divides it among the atoms, and another division would give other shares.", "zero_of_the_shifts": "The blank only adds HfO₂ to HfO₂, which should shift nothing, yet its vacuum step lies 0.26 ± 0.05 V from that of the stack with no layer, for an unknown cause. So the zero of these shifts is unsure by about that much, and those from the blank were mostly more negative than the measured ones.", "threshold_shift_of_all_cells_V": {"mean": 0.022, "standard_error": 0.058, "cells": 127, "mean_from_the_stack_with_no_layer": 0.29}, "r2SCAN": {"vacuum_step_hafnia_less_silica_eV": -1.117, "slab_gap_eV": 3.96, "highest_filled_state_shares": {"Si": 0.01, "O": 0.95, "Hf": 0.03, "Ta": 0.0, "Ga": 0.01}, "lowest_empty_state_shares": {"Si": 0.01, "O": 0.35, "Hf": 0.01, "Ta": 0.58, "Ga": 0.04}, "threshold_shift_V": -0.748, "largest_force_left_eV_per_angstrom": 0.111, "dopants": {"Ga": {"effective_coordination_number": 4.22, "oxygen_bond_angstrom": 1.881, "share_of_its_oxygens_on_Si": 0.25, "share_of_its_oxygens_on_Hf": 0.5}, "Ta": {"effective_coordination_number": 5.01, "oxygen_bond_angstrom": 1.926, "share_of_its_oxygens_on_Si": 0.28, "share_of_its_oxygens_on_Hf": 0.39}}, "Si_O_Si_bridges": 43, "oxygens_on_one_Si": 9, "O_O_bonds": 0}, "structure_from_the_learned_potentials": {"cell_angstrom": [10.5, 10.5, 29.0], "elements": "Si O O O O Si O Si O O O O O O O O Si O O O O Si Si O Si Si Si Si O O O O O O O O O Si O O O Si Si O O O Si O Si Si Si Si O O Si O O O O O O O Si Si O O Si Si O Si O O O O O O O Hf O O O O O O Hf Hf Hf Hf Hf Hf Hf O O Hf Hf Hf Hf Hf Hf Hf Hf Hf Hf O O O O O Hf O O O Hf O O Hf O O O O O O O O O O O O O Hf O O Hf O O O O O Hf O O O O O O O O Ta O O Ta O Ga O Ga O O O O O O Ta Ga O O Ta O Ga", "tags": "000001100110010111111111100010001000000110111110011101001001010011111110221112121112121112222121111112212212211121221112221222122211222211122112111111111111111111111111", "positions_angstrom": [[9.438, 1.567, 7.224], [3.667, 6.087, 7.384], [10.252, 8.343, 5.604], [7.912, 2.169, 7.377], [0.241, 3.894, 8.505], [0.536, 8.014, 11.93], [7.253, 3.085, 14.445], [0.986, 3.529, 7.132], [6.335, 0.138, 7.139], [5.711, 4.623, 12.465], [5.83, 9.629, 9.923], [3.45, 8.221, 8.907], [4.907, 9.695, 5.247], [1.347, 2.076, 10.582], [9.073, 8.654, 8.103], [3.221, 3.208, 11.862], [1.537, 5.411, 11.858], [7.882, 0.64, 10.491], [1.314, 5.449, 10.242], [5.632, 7.927, 16.363], [2.14, 8.401, 11.829], [6.015, 8.058, 10.381], [8.942, 0.803, 11.687], [0.508, 6.466, 12.448], [10.366, 5.079, 9.508], [6.342, 1.71, 7.494], [2.511, 9.424, 8.317], [1.383, 8.343, 5.807], [10.082, 8.637, 13.038], [2.467, 2.821, 7.254], [5.47, 8.047, 7.187], [5.261, 2.635, 6.678], [9.214, 2.344, 12.062], [9.355, 0.16, 6.444], [1.267, 4.969, 6.458], [10.402, 2.577, 6.368], [9.43, 6.233, 8.844], [3.481, 10.419, 5.659], [10.253, 1.352, 8.618], [1.793, 10.293, 9.431], [5.5, 6.828, 9.408], [2.72, 5.62, 6.137], [5.029, 0.754, 13.021], [9.369, 4.489, 10.63], [5.922, 1.7, 9.07], [4.992, 7.937, 11.66], [1.812, 2.494, 12.058], [7.583, 8.795, 5.858], [6.082, 9.27, 6.323], [6.281, 0.661, 10.259], [3.673, 8.552, 12.476], [9.072, 7.723, 9.452], [2.229, 6.995, 5.373], [10.278, 0.16, 11.04], [9.071, 9.065, 6.515], [2.196, 9.582, 5.088], [1.69, 1.617, 13.354], [1.453, 8.596, 7.413], [3.56, 4.339, 5.471], [7.662, 7.826, 10.32], [3.37, 10.364, 7.299], [10.314, 8.062, 10.456], [4.518, 7.212, 8.196], [3.714, 2.834, 6.158], [8.563, 0.162, 13.093], [0.773, 3.927, 12.335], [9.405, 9.66, 14.087], [9.551, 3.883, 12.089], [5.694, 1.26, 11.636], [0.642, 0.825, 9.852], [4.42, 2.103, 13.767], [3.457, 1.497, 5.228], [0.244, 9.781, 21.885], [3.749, 2.007, 22.093], [9.271, 5.632, 19.328], [0.106, 10.406, 14.797], [7.09, 0.767, 18.252], [7.248, 0.535, 23.474], [7.42, 3.27, 18.237], [7.243, 9.781, 21.887], [5.456, 3.566, 20.11], [3.81, 6.683, 19.505], [2.092, 3.341, 20.208], [5.495, 6.942, 23.905], [7.38, 4.532, 19.748], [3.747, 0.533, 23.472], [8.941, 1.784, 18.243], [7.178, 9.977, 19.816], [3.712, 8.596, 15.805], [1.996, 8.372, 22.369], [8.996, 3.125, 22.389], [8.994, 4.499, 23.858], [1.997, 1.685, 23.909], [2.152, 7.465, 18.33], [5.496, 8.372, 22.369], [0.198, 9.797, 19.736], [2.015, 2.021, 18.315], [5.586, 2.067, 18.517], [5.432, 7.343, 18.401], [3.67, 4.731, 19.582], [3.766, 10.078, 19.768], [7.245, 5.791, 23.484], [3.745, 5.792, 23.483], [5.49, 8.653, 20.204], [8.995, 6.941, 23.904], [5.494, 9.746, 23.836], [0.06, 0.338, 17.932], [1.994, 4.499, 23.858], [5.497, 3.124, 22.39], [8.564, 1.441, 16.266], [8.916, 8.562, 20.275], [1.867, 0.587, 19.798], [0.245, 5.791, 23.482], [7.019, 6.457, 19.395], [3.744, 4.532, 21.904], [0.247, 0.535, 23.472], [8.974, 3.309, 20.311], [0.066, 8.057, 18.466], [8.431, 6.81, 16.826], [0.245, 4.533, 21.903], [5.495, 4.5, 23.858], [7.246, 4.534, 21.903], [2.0, 8.607, 20.152], [0.246, 2.01, 22.094], [8.999, 9.744, 23.837], [1.994, 6.941, 23.903], [5.492, 0.717, 20.131], [3.746, 7.255, 22.088], [0.245, 7.255, 22.086], [8.996, 8.37, 22.37], [0.156, 3.022, 18.297], [1.806, 8.76, 16.644], [1.998, 3.124, 22.389], [8.997, 1.684, 23.911], [7.245, 7.254, 22.086], [7.248, 2.009, 22.095], [5.191, 5.264, 17.98], [3.178, 6.568, 16.713], [0.272, 4.36, 19.785], [5.499, 1.684, 23.912], [1.997, 9.746, 23.838], [1.623, 5.618, 19.027], [9.022, 0.565, 19.892], [3.741, 9.78, 21.884], [3.945, 10.163, 12.54], [3.679, 7.923, 13.949], [3.83, 1.063, 18.328], [6.922, 4.92, 13.84], [7.157, 6.689, 14.19], [6.148, 0.277, 14.101], [6.957, 1.528, 15.345], [3.882, 8.824, 18.136], [0.906, 10.333, 16.358], [8.323, 9.173, 15.159], [2.822, 1.587, 14.849], [1.782, 1.528, 16.38], [8.73, 4.73, 13.133], [2.95, 5.54, 12.604], [3.024, 3.838, 14.999], [5.614, 2.058, 16.456], [3.578, 10.446, 15.269], [8.743, 7.334, 18.57], [7.337, 7.765, 15.649], [7.295, 8.638, 18.282], [3.351, 3.593, 17.889], [4.026, 4.127, 13.404], [5.258, 4.836, 14.958], [4.002, 4.876, 16.482]]}, "structure_after_r2SCAN": {"cell_angstrom": [10.5, 10.5, 29.0], "elements": "Si O O O O Si O Si O O O O O O O O Si O O O O Si Si O Si Si Si Si O O O O O O O O O Si O O O Si Si O O O Si O Si Si Si Si O O Si O O O O O O O Si Si O O Si Si O Si O O O O O O O Hf O O O O O O Hf Hf Hf Hf Hf Hf Hf O O Hf Hf Hf Hf Hf Hf Hf Hf Hf Hf O O O O O Hf O O O Hf O O Hf O O O O O O O O O O O O O Hf O O Hf O O O O O Hf O O O O O O O O Ta O O Ta O Ga O Ga O O O O O O Ta Ga O O Ta O Ga", "tags": "000001100110010111111111100010001000000110111110011101001001010011111110221112121112121112222121111112212212211121221112221222122211222211122112111111111111111111111111", "positions_angstrom": [[9.438, 1.567, 7.224], [3.667, 6.087, 7.384], [10.252, 8.343, 5.604], [7.912, 2.169, 7.377], [0.241, 3.894, 8.505], [0.516, 7.995, 11.936], [7.201, 3.073, 14.492], [0.986, 3.529, 7.132], [6.335, 0.138, 7.139], [5.676, 4.573, 12.494], [5.821, 9.627, 9.918], [3.45, 8.221, 8.907], [4.907, 9.695, 5.247], [1.307, 2.077, 10.581], [9.073, 8.654, 8.103], [3.176, 3.198, 11.852], [1.509, 5.391, 11.87], [7.86, 0.663, 10.471], [1.296, 5.436, 10.254], [5.543, 7.885, 16.352], [2.118, 8.378, 11.822], [6.005, 8.059, 10.381], [8.919, 0.791, 11.669], [0.481, 6.447, 12.455], [10.354, 5.072, 9.512], [6.342, 1.71, 7.494], [2.511, 9.424, 8.317], [1.383, 8.343, 5.807], [10.071, 8.619, 13.05], [2.467, 2.821, 7.254], [5.47, 8.047, 7.187], [5.261, 2.635, 6.678], [9.202, 2.322, 12.068], [9.355, 0.16, 6.444], [1.267, 4.969, 6.458], [10.402, 2.577, 6.368], [9.43, 6.233, 8.844], [3.481, 10.419, 5.659], [10.253, 1.352, 8.618], [1.792, 10.294, 9.431], [5.496, 6.827, 9.407], [2.72, 5.62, 6.137], [4.993, 0.729, 13.012], [9.357, 4.47, 10.627], [5.898, 1.698, 9.062], [4.982, 7.933, 11.66], [1.771, 2.486, 12.056], [7.583, 8.795, 5.858], [6.082, 9.27, 6.323], [6.259, 0.662, 10.252], [3.649, 8.532, 12.472], [9.064, 7.72, 9.451], [2.229, 6.995, 5.373], [10.252, 0.14, 11.023], [9.071, 9.065, 6.515], [2.196, 9.582, 5.088], [1.652, 1.593, 13.339], [1.453, 8.596, 7.413], [3.56, 4.339, 5.471], [7.652, 7.825, 10.308], [3.37, 10.364, 7.299], [10.296, 8.052, 10.465], [4.518, 7.212, 8.196], [3.714, 2.834, 6.158], [8.512, 0.114, 13.05], [0.735, 3.913, 12.347], [9.35, 9.641, 14.072], [9.516, 3.867, 12.091], [5.657, 1.243, 11.628], [0.63, 0.815, 9.853], [4.369, 2.072, 13.752], [3.457, 1.497, 5.228], [0.129, 9.701, 21.866], [3.634, 1.927, 22.074], [9.152, 5.525, 19.26], [0.025, 10.421, 14.791], [6.995, 0.692, 18.241], [7.132, 0.455, 23.455], [7.301, 3.2, 18.23], [7.128, 9.7, 21.868], [5.348, 3.48, 20.103], [3.704, 6.608, 19.499], [1.976, 3.26, 20.19], [5.38, 6.862, 23.886], [7.261, 4.464, 19.731], [3.632, 0.453, 23.454], [8.844, 1.729, 18.27], [7.073, 9.896, 19.796], [3.622, 8.552, 15.805], [1.88, 8.292, 22.351], [8.881, 3.045, 22.37], [8.879, 4.419, 23.84], [1.882, 1.605, 23.89], [2.042, 7.379, 18.309], [5.381, 8.292, 22.35], [0.092, 9.711, 19.71], [1.922, 1.95, 18.324], [5.481, 1.985, 18.514], [5.329, 7.268, 18.386], [3.56, 4.663, 19.582], [3.66, 9.989, 19.75], [7.13, 5.711, 23.465], [3.63, 5.712, 23.464], [5.379, 8.568, 20.181], [8.88, 6.86, 23.886], [5.379, 9.666, 23.817], [-0.044, 0.265, 17.926], [1.878, 4.419, 23.839], [5.382, 3.043, 22.371], [8.498, 1.417, 16.287], [8.807, 8.465, 20.25], [1.757, 0.499, 19.782], [0.13, 5.711, 23.464], [6.921, 6.397, 19.394], [3.629, 4.451, 21.885], [0.131, 0.455, 23.454], [8.861, 3.226, 20.282], [-0.042, 7.972, 18.448], [8.31, 6.751, 16.794], [0.13, 4.453, 21.884], [5.38, 4.42, 23.839], [7.131, 4.453, 21.884], [1.896, 8.522, 20.125], [0.131, 1.93, 22.075], [8.883, 9.664, 23.818], [1.879, 6.861, 23.884], [5.39, 0.633, 20.118], [3.631, 7.175, 22.069], [0.13, 7.174, 22.067], [8.881, 8.29, 22.351], [0.063, 2.945, 18.292], [1.707, 8.704, 16.628], [1.882, 3.044, 22.37], [8.882, 1.604, 23.892], [7.13, 7.174, 22.068], [7.133, 1.929, 22.076], [5.107, 5.196, 17.986], [3.106, 6.502, 16.715], [0.161, 4.284, 19.765], [5.384, 1.604, 23.893], [1.882, 9.666, 23.819], [1.521, 5.537, 19.016], [8.919, 0.477, 19.892], [3.626, 9.7, 21.866], [3.906, 10.143, 12.53], [3.644, 7.893, 13.938], [3.727, 0.978, 18.324], [6.876, 4.913, 13.87], [7.076, 6.698, 14.167], [6.104, 0.248, 14.094], [6.898, 1.499, 15.363], [3.778, 8.746, 18.114], [0.817, 10.287, 16.353], [8.265, 9.148, 15.142], [2.757, 1.544, 14.849], [1.704, 1.484, 16.371], [8.68, 4.707, 13.13], [2.919, 5.509, 12.618], [2.989, 3.794, 15.006], [5.524, 2.002, 16.448], [3.5, 10.402, 15.265], [8.633, 7.251, 18.548], [7.246, 7.76, 15.642], [7.191, 8.569, 18.256], [3.268, 3.514, 17.893], [3.992, 4.088, 13.405], [5.207, 4.82, 14.974], [3.934, 4.807, 16.483]]}, "run_times": ["melt and quench of 2 cells with the learned potential PET-MAD, 64 runs (168 atoms): 1,980 to 5,431 s each on 4 vCPUs (AMD EPYC, Intel Xeon).", "r²SCAN relaxation, 128 runs (168 atoms): 87 to 1,129 s each on 16 vCPUs (AMD EPYC, Intel Xeon).", "HSE06 single point, 4 runs (168 atoms): 411 to 964 s each on 16 vCPUs (AMD EPYC, Intel Xeon)."]}